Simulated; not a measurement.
{"formula": "V2CoIr2CuAl2", "space_group": "P-4m2", "property": "electric field gradients and quadrupole couplings", "method": {"name": "r²SCAN", "program": "dft", "known_error": "These runs use the DFT code's usual PAW data, as the ground state did."}, "notes": ["The gradients are for atoms at rest. Vzz is the tensor's principal value of largest size. A coupling is the size of eQVzz/h, for the isotope's tabulated quadrupole moment Q (Stone, IAEA, INDC(NDS)-0833, 2021). A site's number counts its element's sites in the structure's order.", "Spin–orbit coupling is left out, which can move the gradients at and beside Ir. In our tests it moved some heavy elements' by next to nothing, and Bi's in Bi₂Se₃ by over half.", "The gradients are those of the magnetic state, whose order, uneven filling of the orbitals or slight distortion can give a site a gradient or an asymmetry that the structure's symmetry forbids. Where it makes a site's atoms differ, the largest is given. An NQR line leaves out the hyperfine field of that order, which would split it.", "The remaining notes are on the crystal's structure and ground state.", "r²SCAN puts the magnetic metals Cr, Fe and Co too low in energy beside many of their compounds, so one that has been made can seem unstable, most of all where that element is among its competing phases.", "r²SCAN can give a metal moments that are too large, or that the real one lacks, and can choose the wrong order."], "caution": "Some of these results are doubtful; see the notes after them.", "structure": {"cell": {"a": 4.198, "c": 5.951}, "sites": [["V", "2g", 0, 0.5, 0.2459], ["Co", "1a", 0, 0, 0], ["Ir", "1b", 0.5, 0.5, 0], ["Ir", "1d", 0, 0, 0.5], ["Cu", "1c", 0.5, 0.5, 0.5], ["Al", "2g", 0, 0.5, 0.7498]], "relaxed_in": "r²SCAN", "starting_structure": "a calculated one from the Open Quantum Materials Database"}, "values": {"sites": {"V": {"Vzz_1e21_V_per_m2": -0.47, "asymmetry": 0.89, "isotope": "51V", "quadrupole_coupling_size_MHz": 0.588, "highest_NQR_line_MHz": 0.115}, "Co": {"Vzz_1e21_V_per_m2": 0.03}, "Ir1": {"Vzz_1e21_V_per_m2": 0.63, "asymmetry": 0.0, "Vzz_axis": "along c", "isotope": "191Ir", "quadrupole_coupling_size_MHz": 12.5, "highest_NQR_line_MHz": 6.25}, "Ir2": {"Vzz_1e21_V_per_m2": -1.73, "asymmetry": 0.0, "Vzz_axis": "along c", "isotope": "191Ir", "quadrupole_coupling_size_MHz": 34.1, "highest_NQR_line_MHz": 17.1}, "Cu": {"Vzz_1e21_V_per_m2": -0.18, "asymmetry": 0.0, "isotope": "63Cu", "quadrupole_coupling_size_MHz": 0.967, "highest_NQR_line_MHz": 0.484}, "Al": {"Vzz_1e21_V_per_m2": -0.3, "asymmetry": 0.95, "isotope": "27Al", "quadrupole_coupling_size_MHz": 1.05, "highest_NQR_line_MHz": 0.279}}}, "ground_state": {"method": "r²SCAN", "program": "dft", "energy_above_hull_meV_per_atom": 55, "magnetic_order": "ferromagnetic"}, "notes_on_the_results": {"notes": ["By Löwdin's projections in the DFT code, Ir1's d orbitals hold 8.05 electrons, and dxy + dx²−y² − (dxz + dyz)/2 − dz² is −0.04, with z along the axis of Vzz; Ir2's d orbitals hold 8.08 electrons, and dxy + dx²−y² − (dxz + dyz)/2 − dz² is +0.03, with z along the axis of Vzz. These counts move charge from anions to cations, so they compare only between sites with like neighbours, and to about 0.03 electron. A positive imbalance makes Vzz more positive, but uneven p orbitals, which aren't counted, often outweigh it.", "The gradient at Ir1 and Ir2 is less sure than the known error says.", "At V, Co, Cu and Al, a coarser mesh of k-points may change the gradient by up to a quarter, or by 0.04 × 10²¹ V/m² where it is small.", "At Co the asymmetry comes out as 0.00, and 59Co's coupling and highest NQR line as 0.31 and 0.066 MHz. Only Vzz is given as a value, and it shows only that the gradient is near zero, since in a metal so small a one may be mostly the k-mesh's noise.", "Where the asymmetry is near 1, Vzz's sign and axis say little."]}, "run_times": {"this_property": ["r²SCAN single point with electric field gradients (8 atoms, 3,872 k-points, spin-polarised): 96 s on 16 vCPUs (Intel Xeon).", "r²SCAN single point with electric field gradients on a coarser k-mesh as a check (8 atoms, 1,694 k-points, spin-polarised): 4.9 min on 4 vCPUs (Intel Xeon).", "r²SCAN single point (8 atoms, 1,152 k-points, spin-polarised): 5.3 min on 4 vCPUs (Intel Xeon).", "Together these used 66 vCPU-minutes."]}}